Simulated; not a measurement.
{"formula": "Ta2V3Rh", "space_group": "P6_3/mmc", "property": "electric field gradients and quadrupole couplings", "method": {"name": "r²SCAN", "program": "dft", "known_error": "In our tests on 74 crystals, 83 quadrupole couplings of various elements lay typically 10% from the measured ones, and within 25% four times in five, though small ones can be far off."}, "notes": ["The gradients are for atoms at rest. Vzz is the tensor's principal value of largest size. A coupling is the size of eQVzz/h, for the isotope's tabulated quadrupole moment Q (Stone, IAEA, INDC(NDS)-0833, 2021).", "Spin–orbit coupling is left out, which can move the gradients at and beside Ta. In our tests it moved some heavy elements' by next to nothing, and Bi's in Bi₂Se₃ by over half."], "caution": "Some of these results are doubtful; see the notes after them.", "values": {"sites": {"Ta": {"Vzz_1e21_V_per_m2": -1.99, "asymmetry": 0.0, "isotope": "181Ta", "quadrupole_coupling_size_MHz": 153, "highest_NQR_line_MHz": 32.8}, "V": {"Vzz_1e21_V_per_m2": -2.81, "asymmetry": 0.21, "Vzz_axis": "along c", "isotope": "51V", "quadrupole_coupling_size_MHz": 3.53, "highest_NQR_line_MHz": 0.754}, "Rh": {"Vzz_1e21_V_per_m2": -3.18, "asymmetry": 0.0}}}, "structure": {"cell": {"a": 4.987, "c": 8.341}, "sites": [["Ta", "4f", "1/3", "2/3", 0.0578], ["V", "6h", 0.8279, 0.6558, 0.25], ["Rh", "2a", 0, 0, 0]], "relaxed_in": "r²SCAN", "starting_structure": "a guess, made by putting other elements into another crystal's structure, and relaxing or resizing it with learned potentials"}, "ground_state": {"method": "r²SCAN", "program": "dft", "energy_above_hull_meV_per_atom": 0, "magnetic_order": "none"}, "notes_on_the_results": {"notes": ["By Löwdin's projections, V's d orbitals hold 3.99 electrons, and dxy + dx²−y² − (dxz + dyz)/2 − dz² is +0.13, with z along the axis of Vzz. These counts move charge from anions to cations, so they compare only between sites with like neighbours, and to about 0.03 electron. A positive imbalance makes Vzz more positive, but uneven p orbitals, which aren't counted, often outweigh it.", "At Ta and Rh, a coarser mesh of k-points may change the gradient by up to a quarter, or by 0.04 × 10²¹ V/m² where it is small."]}, "run_times": {"this_property": ["r²SCAN single point with electric field gradients (12 atoms, 1,352 k-points): 8 s on 16 vCPUs (AMD EPYC).", "r²SCAN single point with electric field gradients (12 atoms, 600 k-points): 18 s on 4 vCPUs (AMD EPYC).", "r²SCAN single point (12 atoms, 600 k-points): 23 s on 4 vCPUs (AMD EPYC).", "Together these used 4.9 vCPU-minutes."]}}